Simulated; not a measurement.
{"formula": "V3O5F", "space_group": "P-1", "property": "refractive index and optical absorption", "method": {"name": "r²SCAN+U by independent particles, moved to HSE06's gap, without excitons, local fields, phonons or spin–orbit coupling", "program": "dft", "known_error": "We have no test on magnets, and in our tests on 54 other crystals with direct gaps over 1.2 eV, it missed the refractive index measured below the gap by 3% on average."}, "notes": ["HSE06 can hold up moments and open a false gap in a compound that is really a metal, as many with one d electron or a mixed valence are.", "The onsets share the error of HSE06's gap. In our tests on seven magnetic oxides of Ti or V, HSE06's gap was 0.9 to 2.2 eV wider than the measured one.", "Coordinates of k are in the reciprocal axes of the conventional cell.", "The remaining notes are on the crystal's structure and ground state.", "In our tests on oxides, the gap in r²SCAN with a U missed measured ones by 0.5 eV on average, and was about as often too wide as too narrow.", "r²SCAN+U can choose the wrong magnetic order, or give one to a crystal that really has none."], "caution": "Some of these results are doubtful; see the notes after them.", "values": {"refractive_index_at_long_wavelengths": 2.94, "electronic_permittivity": 8.76, "refractive_index_at_589_nm": 2.5, "refractive_index_at_589_nm_by_polarisation": {"at 16° from a": 2.18, "at 26° from b": 2.51, "at 39° from c": 2.8}, "birefringence_at_long_wavelengths": 0.825, "birefringence_at_589_nm": 0.624, "abbe_number": null, "onset_of_direct_absorption_at_1_per_μm_eV": 1.15, "onset_above_band_gap_eV": 0.06, "onset_of_direct_absorption_at_10_per_μm_eV": 1.39, "direct_absorption_at_589_nm_per_μm": 24, "efficiency_of_an_ideal_solar_cell_0.5_μm_thick_by_direct_absorption_percent": 31.2}, "structure": {"cell": {"a": 5.443, "b": 5.449, "c": 6.925, "alpha": 73.6, "beta": 73.73, "gamma": 73.56}, "sites": [["V", "1a", 0, 0, 0], ["V", "1b", 0, 0, 0.5], ["V", "2i", 0.2969, 0.3705, 0.1642], ["V", "2i", 0.3426, 0.3446, 0.6497], ["O", "2i", 0.03, 0.6384, 0.172], ["O", "2i", 0.1096, 0.1078, 0.1987], ["O", "2i", 0.2383, 0.2321, 0.4714], ["O", "2i", 0.3043, 0.6919, 0.501], ["O", "2i", 0.4296, 0.4247, 0.8739], ["F", "2i", 0.3718, 0.9595, 0.8264]], "relaxed_in": "r²SCAN+U (U = 1 eV on V)", "starting_structure": "a calculated one from the Materials Project"}, "ground_state": {"method": "r²SCAN+U", "program": "dft", "energy_above_hull_meV_per_atom": 11, "magnetic_order": "ferromagnetic"}, "notes_on_the_results": {"notes": ["Every transition is moved up by 0.99 eV, which makes the least direct gap 1.15 eV, as in HSE06. The band gap in HSE06 is 1.10 eV, and without phonons nothing is absorbed between the two.", "The transition across r²SCAN+U's least direct gap, at a point near k = (−0.39, 0.36, 0.13), is weak: its Kane energy 2|p|²/m is 0.12 eV, as a mean over polarisations. No transition at that point up to 3.0 eV higher has a mean Kane energy of 1 eV.", "Some polarisation reaches 1 per μm at 1.15 eV, and at 1.35 eV all of them do, a spread of 0.20 eV. The first polarisation lies at 39° from b and the last at 48° from c, 87° apart.", "Up to 8 eV, the mean ε₂, smoothed by 0.1 eV, has peaks of 8.5 at 1.8 eV and 6.3 at 5.1 eV.", "Light of 589 nm lies above the direct gap, so the index there is the real part of a complex one, which we haven't tested and which can change fast with the wavelength. The mean index doesn't rise from 656 nm to 486, where it is 2.82 and 2.02, so it has no Abbe number.", "The mean indices, the absorption, its onsets and the efficiency are from n and k averaged over the three principal polarisations, whose permittivities are the eigenvalues of the complex tensor. The electronic permittivity is the mean of those eigenvalues in the static limit, and so needn't be the mean index squared. At 589 nm the three polarisations have indices of 2.31, 2.38 and 2.79, and coefficients 4πk/λ of 31, 24 and 16 per μm. The principal polarisations aren't all linear here, so their indices differ from those of linear ones, which give the birefringence. The onsets that are given for single polarisations are for linear ones, which needn't be these. Where the polarisations differ much, a real film or powder can be far from their mean, depending on its grains' size and orientation.", "Sunlight (AM1.5G) offers 44.3 mA/cm² above the band gap of 1.10 eV, of which a film 500 nm thick on a mirror, with no reflection at its front, absorbs 42.2 by direct transitions. With only the radiative loss of a perfect absorber with that gap, a film's efficiency would be 31.2%. That is as uncertain as the absorption near the edge.", "The shift exceeds the gap that it corrects, so the strength of the absorption near the edge is uncertain. Where that absorption is strong, the index is uncertain too, even at long wavelengths. In a magnet one shift for all transitions is crude, and those within an ion's own shell, which colour many such crystals, are missing.", "The remaining notes are on the crystal's structure and ground state.", "The crystal lies 11 meV per atom above another structure of this formula, one from the Materials Project in space group Pmn2_1."]}, "run_times": {"this_property": ["HSE06 single point with band energies (18 atoms, 48 k-points, bands at 9 k-points, spin-polarised): 2.9 min on 16 vCPUs (Intel Xeon).", "r²SCAN+U single point with independent-particle optics (18 atoms, 240 k-points, 155 bands, k·p interpolation between the k-points, spin-polarised): 2.4 min on 16 vCPUs (Intel Xeon).", "r²SCAN+U single point with independent-particle optics (18 atoms, 240 k-points, 1 k-point for the optics, 51 empty bands, spin-polarised): 3.4 min on 16 vCPUs (Intel Xeon).", "Together these used 2.3 vCPU-hours."]}}